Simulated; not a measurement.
{"formula": "Ag6Au5", "space_group": "C2/m", "property": "relaxed structure and formation energy", "method": {"name": "r²SCAN", "program": "dft", "known_error": "On alloys and other crystals with few anions or none in our tests, it missed measured formation enthalpies by 0.05 eV per atom and volumes by 1.5% on average. Its competing phases and elements may have used any of our builds. Put on one zero, their energies agreed within 0.13 meV per atom in nine of ten, but about one magnetic run in fifty ended in another state."}, "notes": ["A learned potential took the relaxation's first steps, and DFT finished it. No distortion of lower symmetry was looked for, except any that an order of spins or orbitals brings, so the crystal may be unstable against one.", "The values with spin–orbit coupling rest on a further run, with no atom moved. All the others leave it out.", "The hull is built from a list of measured and predicted phases of these elements, in the same method. Most of those were relaxed by a learned potential and then loosely by DFT, which in a few left the potential's cell as it was.", "In our tests the cohesive energies of 22 transition metals missed by 0.4 eV per atom on average, and a compound carries its elements' errors in proportion.", "The states at the Fermi level are averaged over about 0.1 eV.", "A label such as Ag1 counts that element's sites, in the structure's order.", "The formation energy is relative to fcc Ag and fcc Au.", "Our list of phases has no other structure of this formula, so none was compared."], "values": {"formation_energy_eV_per_atom": -0.017, "energy_above_hull_meV_per_atom": 58, "cohesive_energy_eV_per_atom": 3.14, "band_gap_eV": 0.0, "states_at_fermi_level_per_eV_per_atom": 0.26, "unenhanced_sommerfeld_coefficient_mJ_per_K2_per_mol_of_atoms": 0.61, "density_g_per_cm3": 13.64, "volume_Å3_per_atom": 18.06, "magnetic_order": "none", "formation_energy_with_spin_orbit_eV_per_atom": -0.016, "band_gap_with_spin_orbit_eV": 0.0, "states_at_fermi_level_with_spin_orbit_per_eV_per_atom": 0.26, "dimensions_of_bonding": 3, "is_polar": false, "nearest_neighbours_Å": {"Ag–Ag": 2.81, "Au–Au": 2.81, "Ag–Au": 2.83}, "neighbours": {"Ag1": "5 Ag (1 at 2.81, 2 at 2.84 and 2 at 2.85 Å) and 5 Au (2 at 2.83, 2 at 2.90 and 1 at 2.94 Å)", "Ag2": "6 Au at 2.84 to 2.98 Å and 5 Ag at 2.84 to 3.10 Å", "Au1": "6 Au (4 at 2.81 and 2 at 2.97 Å) and 6 Ag (4 at 2.92 and 2 at 2.94 Å) [cuboctahedron]", "Au2": "8 Ag at 2.83 to 2.98 Å and 3 Au (2 at 2.84 and 1 at 2.97 Å)", "Au3": "5 Au (2 at 2.81, 2 at 2.84 and 1 at 2.91 Å) and 6 Ag (2 at 2.84, 2 at 2.90 and 2 at 2.92 Å)"}, "lowest_mixture_of_other_formulas": [{"formula": "Ag4Au3", "space_group": "Immm", "share_of_atoms": 0.636, "formation_energy_eV_per_atom": -0.074, "structure_is_from": "Alexandria"}, {"formula": "AgAu", "space_group": "P4/mmm", "share_of_atoms": 0.364, "formation_energy_eV_per_atom": -0.079, "structure_is_by_analogy": true}], "energy_above_that_mixture_meV_per_atom": 58}, "structure": {"cell": {"a": 8.295, "b": 10.847, "c": 4.809, "beta": 113.34}, "sites": [["Ag", "4i", 0.3153, 0, 0.8641], ["Ag", "8j", 0.1863, 0.3603, 0.6355], ["Au", "2a", 0, 0, 0], ["Au", "4g", 0, 0.2736, 0], ["Au", "4h", 0, 0.1339, 0.5]], "relaxed_in": "r²SCAN", "before_relaxation": {"source": "a calculated one from the Alexandria database", "space_group": "C2/m", "cell": {"a": 8.315, "b": 10.882, "c": 4.895, "beta": 112.01}, "sites": [["Ag", "4i", 0.3161, 0, 0.8633], ["Ag", "8j", 0.1856, 0.3604, 0.6344], ["Au", "2a", 0, 0, 0], ["Au", "4g", 0, 0.2717, 0], ["Au", "4h", 0, 0.133, 0.5]]}}, "notes_on_the_results": {"notes": ["The relaxed crystal is itself among the listed phases, one from Alexandria.", "No lower state came from starting with parallel spins."]}, "run_times": {"relaxation_and_ground_state": ["The learned potential PET-MAD, first guess at the structure, which DFT may not use (11 atoms): 12 s on 4 vCPUs (AMD EPYC).", "r²SCAN single point, 2 runs (11 atoms): 20 s (45 k-points, spin-polarised) and 27 s (200 k-points, light settings) on 4 vCPUs (Intel Xeon).", "r²SCAN single point, 3 runs (11 atoms): from 12 s (200 k-points, spin-polarised, light settings) to 23 s (490 k-points) on 16 vCPUs (Intel Xeon), summing to 51 s.", "r²SCAN relaxation, 2 runs (11 atoms, 5 steps): 17 s (200 k-points) and 22 s (490 k-points) on 16 vCPUs (Intel Xeon).", "r²SCAN single point with band energies (11 atoms, 224 k-points, bands at 348 k-points): 24 s on 16 vCPUs (Intel Xeon).", "r²SCAN single point with density of states (11 atoms, 90 k-points, 720-point k-mesh for the density of states): 17 s on 16 vCPUs (Intel Xeon).", "r²SCAN+SOC single point with density of states (11 atoms, 90 k-points, 720-point k-mesh for the density of states): 89 s on 16 vCPUs (Intel Xeon).", "Together these used 63 vCPU-minutes."]}}